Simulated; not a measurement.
{"formula": "In5As3S3", "space_group": "Pmm2", "property": "Seebeck coefficient against doping and temperature", "of": {"carriers": "electrons"}, "method": {"name": "Boltzmann equation at a constant relaxation time, on HSE06's bands with spin–orbit coupling, as our own script fitted them to its levels and r²SCAN's", "program": "The DFT code and BoltzTraP2 26.3.1", "known_error": "In our tests on 16 doped crystals with gaps under 1 eV in r²SCAN, it missed 66 measured coefficients by 20 μV/K in the median, and nine in ten by under 70. Our checks add no k-points between the lines that a note describes, so a value can occasionally be off by several times what they show, above all where many bands cross near an edge, as in a supercell."}, "notes": ["Each mass is that of one parabolic band with as many electrons and the same conductivity or Seebeck coefficient.", "The values without an axis are for grains of all orientations side by side.", "While one sign of carrier conducts, the coefficient depends on how the relaxation time changes with energy, and not on its length. The second set of values has scattering in proportion to the density of states, which in doped crystals missed measurements by more, nearly always falling short, and sometimes had the wrong sign.", "The highest power factor is sought among the dopings of 10¹⁷ to 10²¹ per cm³ that give the coefficient the carriers' own sign, and leave the Fermi level within 0.5 eV of the gap.", "Doping only moves the Fermi level in the static crystal's bands, which is crude at 10²¹ per cm³. Phonon drag and polarons are left out, and whether the crystal can be so doped or so heated isn't calculated."], "caution": "Some of these results are doubtful; see the notes after them.", "values": {"net_doping_per_cm3": [1e+18, 1e+19, 1e+20, 1e+21], "seebeck_coefficient_microvolt_per_K": {"300 K": [-228, -80, -23, null], "600 K": [-319, -144, -46, null], "900 K": [-376, -192, -69, null]}, "seebeck_coefficient_with_scattering_by_density_of_states_microvolt_per_K": {"300 K": [-179, -43, -1, null], "600 K": [-261, -91, -4, null], "900 K": [-312, -130, -12, null]}, "seebeck_coefficient_by_axis_microvolt_per_K": {"a": {"300 K": [-226, -79, -24, null], "600 K": [-317, -143, -48, null], "900 K": [-374, -192, -73, null]}, "b": {"300 K": [-228, -79, -19, null], "600 K": [-318, -142, -37, null], "900 K": [-373, -188, -54, null]}, "c": {"300 K": [-229, -81, -24, null], "600 K": [-322, -147, -50, null], "900 K": [-380, -197, -76, null]}}, "conductivity_over_relaxation_time_1e18_per_ohm_m_s": {"300 K": [0.22, 1.9, 12, null], "600 K": [0.2, 1.8, 12, null], "900 K": [0.18, 1.7, 12, null]}, "conductivity_over_relaxation_time_by_axis_1e18_per_ohm_m_s": {"a": {"300 K": [0.27, 2.3, 15, null], "600 K": [0.24, 2.2, 15, null], "900 K": [0.22, 2.0, 14, null]}, "b": {"300 K": [0.18, 1.6, 9.6, null], "600 K": [0.17, 1.5, 9.2, null], "900 K": [0.15, 1.4, 8.7, null]}, "c": {"300 K": [0.2, 1.8, 12, null], "600 K": [0.19, 1.7, 12, null], "900 K": [0.17, 1.6, 12, null]}}, "undoped_seebeck_coefficient_microvolt_per_K": {"600 K": -303, "900 K": -199}, "undoped_seebeck_coefficient_with_scattering_by_density_of_states_microvolt_per_K": {"600 K": -780, "900 K": -518}, "undoped_seebeck_coefficient_by_axis_microvolt_per_K": {"a": {"600 K": 44, "900 K": 55}, "b": {"600 K": -916, "900 K": -646}, "c": {"600 K": -554, "900 K": -385}}, "undoped_conductivity_over_relaxation_time_1e18_per_ohm_m_s": {"600 K": 0.00026, "900 K": 0.01}, "undoped_conductivity_over_relaxation_time_by_axis_1e18_per_ohm_m_s": {"a": {"600 K": 0.00042, "900 K": 0.016}, "b": {"600 K": 0.00015, "900 K": 0.0058}, "c": {"600 K": 0.00021, "900 K": 0.0082}}, "undoped_carriers_of_each_sign_per_cm3": {"600 K": 910000000000000.0, "900 K": 3.9e+16}, "fermi_level_above_the_conduction_band_bottom_eV": {"300 K": [0.01, 0.12, 0.46, null], "600 K": [-0.06, 0.1, 0.45, null], "900 K": [-0.14, 0.07, 0.43, null]}, "conductivity_mass_in_electron_masses": {"300 K": [0.13, 0.15, 0.23, null], "600 K": [0.14, 0.16, 0.23, null], "900 K": [0.16, 0.17, 0.24, null]}, "seebeck_mass_in_electron_masses": {"300 K": [0.12, 0.13, 0.16, null], "600 K": [0.13, 0.13, 0.17, null], "900 K": [0.13, 0.14, 0.17, null]}, "highest_power_factor_over_relaxation_time_1e10_W_per_m_K2_s": {"300 K": 1.4, "600 K": 3.7, "900 K": 6.7}, "doping_at_that_power_factor_per_cm3": {"300 K": 3e+18, "600 K": 1e+19, "900 K": 2e+19}, "seebeck_coefficient_at_that_power_factor_microvolt_per_K": {"300 K": -138, "600 K": -136, "900 K": -136}, "gap_of_these_bands_eV": 0.98}, "structure": {"cell": {"a": 4.167, "b": 12.451, "c": 5.933}, "sites": [["In", "1a", 0, 0, 0], ["In", "2g", 0, 0.3485, 0.0274], ["In", "2h", 0.5, 0.1768, 0.5052], ["As", "1c", 0.5, 0, 0.2634], ["As", "2g", 0, 0.1779, 0.7669], ["S", "1b", 0, 0.5, 0.7775], ["S", "2h", 0.5, 0.3461, 0.2776]], "relaxed_in": "r²SCAN+rVV10", "starting_structure": "a calculated one, made by putting other elements into a structure from the Materials Project or the Crystallography Open Database and relaxing it with the learned potential PET-OMat"}, "ground_state": {"method": "r²SCAN+rVV10", "program": "dft", "energy_above_hull_meV_per_atom": 55, "magnetic_order": "none"}, "notes_on_the_results": {"notes": ["The bands are r²SCAN's, corrected by a fit to HSE06's own levels at 50 k-points. Near the edges the fit misses a point that is left out of it by about 11 meV, on average.", "The bands have a gap of 0.98 eV, against a gap of 0.66 eV in r²SCAN with spin–orbit coupling. HSE06 was made self-consistent on a thin k-mesh, which can widen a narrow gap by about 0.05 eV.", "The sums count the calculated bands' states within 1.2 eV of the band edges, with BoltzTraP2's limit on the Fermi function's argument (fd._FD_XMAX) set to 60. For the second set, our script finds the mean squared velocity at each energy in bins of 0.005 meV, on up to eight randomly shifted k-meshes.", "BoltzTraP2 interpolated the bands from 206 k-points that symmetry leaves distinct, and misses further points near the edges by about 3 meV. The crystal's lattice planes lie up to 12.5 Å apart, so each k-point near a band edge was put on a line of 12 across the zone, at right angles to those planes. As a check, the sums were repeated with lines of half as many, and with a Fourier series that is smoother from one line to the next, each time with other random shifts. That changes the given tables of Seebeck coefficients and conductivities by 1% or less, with a coefficient's size taken as at least 86 μV/K and at most 500.", "The undoped values hang on the gap, and the coefficient above all on the assumption that electrons and holes have the same relaxation time. At 600 and 900 K they hold only for a perfect crystal, since a real one's defects can outnumber so few carriers. At 300 K so few carriers cross the gap that they aren't given.", "A null Seebeck coefficient at one doping is where the Fermi level would lie over 0.5 eV beyond the gap, which wasn't calculated.", "The remaining notes are on the crystal's structure and ground state.", "At its size, the gap in r²SCAN+rVV10 is typically 20 to 40% too narrow, by our tests, and can be under half the real one."]}, "run_times": {"this_property": ["r²SCAN single point, 2 runs (11 atoms): 13 s (32 k-points) and 29 s (150 k-points) on 4 vCPUs (AMD EPYC).", "r²SCAN single point with band energies (11 atoms, 72 k-points, bands at 111 k-points): 17 s on 16 vCPUs (AMD EPYC).", "r²SCAN single point with band energies (11 atoms, 72 k-points, bands at 15 k-points): 14 s on 4 vCPUs (AMD EPYC).", "r²SCAN+SOC single point with band energies, 7 runs (11 atoms, 64 k-points): from 28 s (bands at 8 k-points) to 67 s (bands at 70 k-points) on 16 vCPUs, summing to 5.4 min.", "Gaussian-process model of a hybrid's correction to the bands, 4 runs: 1 to 2 s each on 4 vCPUs, summing to 7 s.", "HSE06+SOC single point with band energies, 3 runs (11 atoms, 18 k-points, light settings): from 5.3 min (bands at 12 k-points) to 7.4 min (bands at 18 k-points) on 16 vCPUs (AMD EPYC), summing to 19 min.", "BoltzTraP2, band interpolation and Boltzmann transport, 3 runs (11 atoms, 14 bands): from 23 s to 36 s (both of those: 206 irreducible k-points) on 4 vCPUs (AMD EPYC), summing to 83 s.", "Together these used 6.7 vCPU-hours."]}}